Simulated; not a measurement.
{"material": "Pca2₁ HfO₂(210) on monolayer WSe₂", "what": "A dielectric film's permittivity, and the inverse capacitance of its ideal interface, calculated in r²SCAN+rVV10", "check_against_measurements": "The interface capacitance from this method failed its check against measurements, so it is only an ideal, abrupt interface's and shouldn't be taken for a real device's. On six measured capacitors it did worse than guessing, being about 60 m²/F too low for two of amorphous Al₂O₃, for which sapphire stood in, and from 7 too low to 9 too high for the others. The permittivities were far better than guessing, but also missed the bars that were set beforehand: the static one through a few crystals with soft modes, and the electronic one narrowly.", "cell": {"method": "Both lattices are from r²SCAN+rVV10 in VASP, and the channel is strained to fit the film. This is the pair's smallest fit, whose faces needn't be those that would grow. The learned potential PET-MAD, with D3's dispersion, relaxed 32 placings and chose the endings and how the two lie, on a thicker channel that was then cut to one layer. r²SCAN+rVV10 in our DFT code then relaxed the stack to 0.01 eV/Å, within any symmetry that it nearly had, and with the channel's furthest plane of atoms held where that potential left it. The DFT runs have no spin. It wasn't searched for unstable modes, and nothing tests whether the two would react.", "film": {"bulk_lattice_lengths_A": [5.223, 5.015, 5.037], "atoms": 240, "thickness_between_outer_atoms_A": 22.7, "plane_at_the_interface_before_relaxing": "4 O and 4 Hf"}, "channel": {"bulk_lattice_lengths_A": [3.299, 3.299, 13.083], "atoms": 36, "thickness_between_outer_atoms_A": 3.4, "plane_at_the_interface_before_relaxing": "12 Se", "strain_in_the_plane": "+1.8% and −1.1%"}, "shortest_distance_across": "2.83 Å, from the channel's Se to the film's O"}, "warnings": ["The film meets the channel with a bare cut of its crystal, whose atoms lack neighbours. A real, passivated face may lie further off, and each Å of vacuum adds 11.3 m²/F."], "definitions": "The permittivity is along the film's normal. For a film of thickness t, 1/C per area is t/(ε ε₀) plus this one interface's inverse capacitance, and a capacitor's other interface adds its own. t counts from where the film would begin if all its atoms had the density of its middle, and each Å by which that plane is moved into the film adds 11.29/ε m²/F. A negative value only means that the film acts thinner than t. The added oxide thickness is the same quantity in Å of SiO₂. The channel's quantum capacitance is left out, and is a further term in series, which can be far larger. Here t counts from 2.09 Å above the channel's highest atom. Our DFT code's own output counts t from the input's dielectric_boundary, midway between the two sides, so it prints another value.", "with_relaxed_ions": {"method": "r²SCAN+rVV10, with electrons drawn in by a charged sheet over the film. The ions relax in its field, at 0 K, with the film free along its normal and in shear but clamped in its plane. Constant forces cancel those that the first relaxation left.", "program": "our DFT code", "no_value": "It ran out of memory."}, "with_frozen_ions": {"method": "r²SCAN+rVV10, on 3×3 k-points with 0.026 eV of Fermi–Dirac smearing. A charged sheet over the film draws in 3×10¹² electrons per cm², and the values come from a straight line through the potential's change in the film. The ions are frozen.", "program": "Our DFT code (PAW, 500 eV)", "known_error": "The permittivity was 5% too high on average, against 36 measured crystals. This inverse capacitance wasn't compared with measurements. A k-mesh twice as fine moved it by up to 0.3 m²/F on ten electrodes. VASP repeated it within 0.5 on five of the six stacks that had a value in both codes.", "errors_from_the_lines_bend_and_any_leak_alone": {"permittivity": 0.001, "inverse_capacitance_m2_per_F": 0.006}, "electronic_permittivity": 4.71, "inverse_interface_capacitance_m2_per_F": 8.9, "added_oxide_thickness_A": 3.1}, "bulk_crystal": {"method": "The dielectric response of the film's bulk crystal in r²SCAN+rVV10, along the film's normal, at 0 K and in a fixed cell", "program": "our DFT code", "known_error": "Against measurements, the electronic value was 5% too high on average (41 crystals). The static one was a median of 5% off (43), but up to 60% too high where a mode is soft, and over three times too high in rutile.", "pressure_at_this_lattice_GPa": 0.8, "static_permittivity": 19.4, "electronic_permittivity": 4.71}, "structure": {"about": "As relaxed above. The first 240 atoms are the film's.", "cell_in_the_plane_A": [[10.074, 0.0], [0.0, 11.308]], "symbols": "O Hf Hf O O O O O O Hf Hf O O Hf Hf O O O O O O Hf Hf O O Hf Hf O O O O O O Hf Hf O O Hf Hf O O O O O O Hf Hf O O Hf Hf O O O O O O Hf Hf O O Hf Hf O O O O O O Hf Hf O O Hf Hf O O O O O O Hf Hf O O Hf Hf O O O O O O Hf Hf O O Hf Hf O O O O O O Hf Hf O O Hf Hf O O O O O O Hf Hf O O Hf Hf O O O O O O Hf Hf O O Hf Hf O O O O O O Hf Hf O O Hf Hf O O O O O O Hf Hf O O Hf Hf O O O O O O Hf Hf O O Hf Hf O O O O O O Hf Hf O O Hf Hf O O O O O O Hf Hf O O Hf Hf O O O O O O Hf Hf O O Hf Hf O O O O O O Hf Hf O O Hf Hf O O O O O O Hf Hf O O Hf Hf O O O O O O Hf Hf O Se W Se Se W Se Se W Se Se W Se Se W Se Se W Se Se W Se Se W Se Se W Se Se W Se Se W Se Se W Se", "positions_A": "0.91 8.72 34.40; 2.06 7.39 33.58; 0.15 1.68 33.76; 1.17 3.21 34.41; 1.37 0.09 33.63; 3.93 11.27 33.47; 0.92 5.77 33.43; 3.43 5.73 33.34; 3.44 2.42 33.04; 2.25 4.12 33.01; 0.14 9.79 32.90; 3.47 8.53 32.70; 0.91 1.94 31.94; 2.63 0.59 32.04; 9.87 6.03 31.75; 0.99 7.90 31.89; 1.15 4.43 31.31; 3.68 4.36 31.10; 1.34 10.41 31.21; 3.87 10.37 31.02; 3.18 6.80 30.70; 2.62 8.74 30.68; 10.02 2.88 30.35; 3.27 1.71 30.40; 0.63 6.24 29.69; 2.44 5.14 29.60; 0.04 10.59 29.34; 0.72 1.18 29.33; 1.28 8.88 29.06; 3.81 8.81 28.87; 1.23 3.59 28.82; 3.75 3.50 28.65; 3.24 11.20 28.41; 2.53 1.80 28.40; 0.01 7.30 28.10; 3.20 6.21 28.07; 0.72 10.64 27.32; 2.54 9.53 27.30; 0.00 3.71 26.99; 0.70 5.62 27.00; 1.27 2.01 26.70; 3.78 1.93 26.54; 1.27 8.03 26.53; 3.79 7.95 26.36; 3.22 4.35 26.08; 2.53 6.26 26.06; 0.02 0.44 25.77; 3.22 10.64 25.76; 0.70 3.78 24.99; 2.53 2.67 24.99; 0.01 8.17 24.69; 0.70 10.07 24.66; 1.26 6.47 24.39; 3.78 6.39 24.23; 1.27 1.17 24.19; 3.79 1.09 24.04; 3.22 8.79 23.77; 2.53 10.70 23.74; 0.00 4.89 23.44; 3.22 3.78 23.43; 0.70 8.22 22.67; 2.52 7.12 22.66; 0.01 1.30 22.36; 0.70 3.21 22.33; 1.27 10.91 22.06; 3.79 10.83 21.91; 1.26 5.61 21.88; 3.78 5.54 21.72; 3.22 1.93 21.44; 2.53 3.83 21.42; 0.01 9.33 21.12; 3.22 8.22 21.11; 0.70 1.36 20.35; 2.53 0.25 20.34; 0.01 5.74 20.04; 0.70 7.65 20.02; 1.27 4.05 19.74; 3.79 3.97 19.57; 1.27 10.07 19.56; 3.79 9.99 19.40; 3.22 6.38 19.10; 2.52 8.29 19.11; 0.02 2.47 18.81; 3.23 1.37 18.79; 0.69 5.79 18.03; 2.53 4.71 18.00; 0.01 10.20 17.70; 0.72 0.80 17.70; 1.24 8.50 17.45; 3.75 8.41 17.28; 1.29 3.19 17.24; 3.80 3.12 17.04; 3.23 10.82 16.78; 2.56 1.41 16.77; 10.01 6.87 16.50; 3.17 5.76 16.41; 0.74 10.29 15.71; 2.47 9.13 15.74; 0.09 3.27 15.43; 0.68 5.20 15.41; 1.34 1.63 15.09; 3.86 1.58 14.91; 1.17 7.64 15.00; 3.68 7.57 14.79; 3.52 4.11 14.21; 2.34 5.95 14.36; 0.09 0.09 14.07; 3.39 10.10 14.16; 0.95 3.48 13.43; 2.64 2.20 13.25; 9.84 7.86 13.13; 0.90 9.59 13.06; 0.94 6.25 12.76; 3.47 6.22 12.65; 1.38 0.75 12.64; 3.86 0.62 12.46; 3.66 8.78 11.75; 2.62 10.34 12.31; 9.65 4.60 12.49; 3.35 3.28 11.73; 5.95 8.72 34.40; 7.10 7.39 33.58; 5.18 1.68 33.76; 6.20 3.21 34.41; 6.40 0.09 33.63; 8.97 11.27 33.47; 5.96 5.77 33.43; 8.46 5.73 33.34; 8.48 2.42 33.04; 7.29 4.12 33.01; 5.18 9.79 32.90; 8.50 8.53 32.70; 5.95 1.94 31.94; 7.67 0.59 32.04; 4.83 6.03 31.75; 6.03 7.90 31.89; 6.19 4.43 31.31; 8.72 4.36 31.10; 6.38 10.41 31.21; 8.91 10.37 31.02; 8.22 6.80 30.70; 7.65 8.74 30.68; 4.99 2.88 30.35; 8.30 1.71 30.40; 5.67 6.24 29.69; 7.48 5.14 29.60; 5.08 10.59 29.34; 5.76 1.18 29.33; 6.32 8.88 29.06; 8.85 8.81 28.87; 6.27 3.59 28.82; 8.79 3.50 28.65; 8.28 11.20 28.41; 7.56 1.80 28.40; 5.05 7.30 28.10; 8.24 6.21 28.07; 5.75 10.64 27.32; 7.57 9.53 27.30; 5.04 3.71 26.99; 5.74 5.62 27.00; 6.30 2.01 26.70; 8.82 1.93 26.54; 6.30 8.03 26.53; 8.82 7.95 26.37; 8.25 4.35 26.08; 7.56 6.26 26.06; 5.05 0.44 25.77; 8.26 10.64 25.76; 5.73 3.78 24.99; 7.57 2.67 24.99; 5.04 8.17 24.69; 5.74 10.07 24.66; 6.30 6.47 24.39; 8.82 6.39 24.23; 6.31 1.17 24.19; 8.83 1.09 24.04; 8.25 8.79 23.77; 7.57 10.70 23.74; 5.04 4.89 23.44; 8.25 3.78 23.43; 5.73 8.22 22.67; 7.56 7.12 22.66; 5.05 1.30 22.36; 5.73 3.21 22.33; 6.31 10.91 22.06; 8.82 10.83 21.91; 6.30 5.61 21.88; 8.82 5.54 21.72; 8.26 1.93 21.44; 7.56 3.83 21.42; 5.05 9.33 21.12; 8.25 8.22 21.11; 5.74 1.36 20.35; 7.57 0.25 20.34; 5.04 5.74 20.04; 5.74 7.65 20.02; 6.30 4.05 19.74; 8.82 3.97 19.58; 6.30 10.07 19.56; 8.82 9.99 19.40; 8.26 6.38 19.10; 7.56 8.29 19.11; 5.06 2.47 18.80; 8.27 1.36 18.79; 5.72 5.79 18.03; 7.57 4.70 18.00; 5.04 10.20 17.70; 5.75 0.80 17.69; 6.27 8.50 17.45; 8.79 8.41 17.28; 6.32 3.19 17.23; 8.83 3.12 17.04; 8.27 10.82 16.79; 7.59 1.41 16.77; 4.97 6.87 16.50; 8.20 5.76 16.42; 5.77 10.29 15.70; 7.51 9.13 15.74; 5.13 3.27 15.41; 5.72 5.20 15.40; 6.38 1.64 15.08; 8.89 1.59 14.90; 6.21 7.64 14.99; 8.71 7.56 14.80; 8.55 4.10 14.21; 7.37 5.96 14.35; 5.13 0.09 14.05; 8.44 10.09 14.17; 5.97 3.46 13.38; 7.68 2.19 13.23; 4.80 7.86 13.11; 5.94 9.58 13.04; 5.97 6.24 12.76; 8.51 6.21 12.67; 6.43 0.73 12.63; 8.90 0.60 12.47; 8.70 8.75 11.77; 7.68 10.33 12.31; 4.59 4.61 12.45; 8.48 3.24 11.73; 4.59 10.35 6.00; 4.58 8.46 7.68; 4.59 10.36 9.32; 4.58 4.70 6.03; 4.58 2.80 7.69; 4.61 4.72 9.33; 2.90 7.51 6.01; 2.89 5.63 7.69; 2.90 7.51 9.33; 1.22 10.35 6.01; 1.23 8.45 7.67; 1.25 10.35 9.35; 2.91 1.88 6.01; 2.91 11.28 7.65; 2.90 1.85 9.32; 1.23 4.69 6.02; 1.22 2.79 7.68; 1.20 4.69 9.35; 9.62 7.54 6.01; 9.62 5.63 7.65; 9.63 7.51 9.32; 7.95 10.36 6.03; 7.94 8.45 7.68; 7.92 10.38 9.31; 9.62 1.87 6.01; 9.63 11.30 7.68; 9.62 1.87 9.35; 7.94 4.70 6.00; 7.94 2.81 7.68; 7.93 4.72 9.31; 6.26 7.54 6.01; 6.27 5.66 7.66; 6.26 7.54 9.35; 6.26 1.89 6.00; 6.25 0.01 7.66; 6.27 1.89 9.35"}, "run_times": ["structure search with the learned potential PET-MAD and D3 (312 atoms): 594 s on 16 vCPUs (Intel Xeon).", "r²SCAN+rVV10 relaxation of the stack in our DFT code (276 atoms): 1,638 s on 32 vCPUs (AMD EPYC).", "r²SCAN+rVV10 gating of the stack in our DFT code, with no result, 2 runs: 532 to 14,689 s each on 60 vCPUs (AMD EPYC, Intel Xeon).", "r²SCAN+rVV10 gating of the stack with frozen ions in our DFT code (276 atoms): 1,699 s on 60 vCPUs (Intel Xeon).", "r²SCAN+rVV10 dielectric response of the bulk crystal in our DFT code (12 atoms): 57 s on 16 vCPUs (AMD EPYC)."]}